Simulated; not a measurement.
{"formula": "NaCa2SbBr8", "space_group": "P2/m", "property": "refractive index and optical absorption", "method": {"name": "r²SCAN+rVV10 by independent particles, moved to HSE06's gap, without excitons, local fields, phonons or spin–orbit coupling", "program": "dft", "known_error": "In our tests on 54 crystals with direct gaps over 1.2 eV, it missed the refractive index measured below the gap by 3% on average, while Abbe numbers were about a quarter too high, and absorption near the edge was often only half the measured."}, "notes": ["If p, d or f levels of Sb form a band edge, spin–orbit coupling mixes them, which can shrink the spread between polarisations.", "The onsets share the error of HSE06's gap. In our tests on 31 oxides and halides of Zn, Cd, Ga, In, Ge, Sn or Sb, HSE06's gap was nearly always narrower than the measured one, by 0.55 eV on average.", "Coordinates of k are in the reciprocal axes of the conventional cell.", "The remaining notes are on the crystal's structure and ground state.", "The gap of a halide in r²SCAN+rVV10 is typically 25 to 35% too narrow, by our tests."], "caution": "Some of these results are doubtful; see the notes after them.", "structure": {"cell": {"a": 6.457, "b": 8.582, "c": 6.865, "beta": 90.24}, "sites": [["Na", "1a", 0, 0, 0], ["Ca", "2l", 0.5, 0.2424, 0.5], ["Sb", "1b", 0, 0.5, 0], ["Br", "2m", 0.2574, 0, 0.3414], ["Br", "2n", 0.2482, 0.5, 0.3449], ["Br", "4o", 0.2447, 0.2612, 0.8468]], "relaxed_in": "r²SCAN+rVV10", "starting_structure": "a calculated one from the Alexandria database"}, "values": {"refractive_index_at_long_wavelengths": 2.01, "electronic_permittivity": 4.06, "refractive_index_at_589_nm": 2.12, "refractive_index_at_589_nm_by_polarisation": {"at 26° from a": 2.11, "along b": 2.13, "at 26° from c": 2.13}, "birefringence_at_long_wavelengths": 0.02, "birefringence_at_589_nm": 0.022, "abbe_number": 12, "onset_of_direct_absorption_at_1_per_μm_eV": 3.16, "onset_above_band_gap_eV": 0.01, "onset_of_direct_absorption_at_10_per_μm_eV": 3.5, "direct_absorption_at_589_nm_per_μm": 0, "efficiency_of_an_ideal_solar_cell_0.5_μm_thick_by_direct_absorption_percent": 3.0}, "ground_state": {"method": "r²SCAN+rVV10", "program": "dft", "energy_above_hull_meV_per_atom": 34, "magnetic_order": "none"}, "notes_on_the_results": {"notes": ["Every transition is moved up by 0.47 eV, which makes the least direct gap 3.16 eV, as in HSE06. That is also its band gap.", "The transition across r²SCAN+rVV10's least direct gap, at the zone-boundary point k = (0.5, 0.5, 0), is allowed: its Kane energy 2|p|²/m is 1.60 eV, as a mean over polarisations.", "Some polarisation reaches 1 per μm at 3.16 eV, and at 3.90 eV all of them do, a spread of 0.74 eV. The first polarisation lies at 21° from c and the last along b, 90° apart.", "Up to 10 eV, the mean ε₂, smoothed by 0.1 eV, has peaks of 1.5 at 3.6 eV, 6.2 at 4.3 eV and 4.2 at 5.8 eV.", "Sunlight (AM1.5G) offers 1.2 mA/cm² above the band gap of 3.16 eV, of which a film 500 nm thick on a mirror, with no reflection at its front, absorbs 1.1. With only the radiative loss of a perfect absorber with that gap, a film's efficiency would be 3.0%.", "Spin–orbit coupling, which is left out, narrows the least direct gap by 0.11 eV, and may move the onsets by as much."]}, "run_times": {"this_property": ["HSE06 single point with band energies (12 atoms, 36 k-points, bands at 7 k-points): 11 s on 16 vCPUs (AMD EPYC).", "r²SCAN+rVV10 single point with independent-particle optics (12 atoms, 48 k-points, 24-point k-mesh for the optics, 127 bands, k·p interpolation between the k-points): 93 s on 4 vCPUs (Intel Xeon).", "r²SCAN+rVV10 single point with independent-particle optics (12 atoms, 48 k-points, 1 k-point for the optics, 38 empty bands): 36 s on 4 vCPUs (Intel Xeon).", "Together these used 12 vCPU-minutes."]}}